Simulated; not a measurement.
{"formula": "V2InC", "space_group": "R-3m", "property": "magnetic ground state among collinear orders", "method": {"name": "r²SCAN", "program": "dft", "known_error": "On metals of V to Ni other than oxides and halides in our tests, it told rightly whether a magnet has a net moment or is an antiferromagnet in 82 of 96, made strong magnets' net moments 14% too large on average, and gave moments to 13 of 22 that have no magnetic order. Its competing phases and elements may have used any of our builds. Put on one zero, their energies agreed within 0.13 meV per atom in nine of ten, but about one magnetic run in fifty ended in another state."}, "notes": ["The moments are spins alone, and a site's is that within a sphere whose radius is about 0.4 of its atom's shortest bond.", "Plain r²SCAN's moments in the antiferromagnetic metals that we tested were about right where the measured ones are large, but 1 to 2 μB too high where those are about 2 μB or less. Plain r²SCAN also gives moments, small or large, to many metals that have no magnetic order."], "caution": "Some of these results are doubtful; see the notes after them.", "structure": {"cell": {"a": 3.017, "c": 20.419}, "sites": [["V", "6c", 0, 0, 0.2179], ["In", "3a", 0, 0, 0], ["C", "3b", 0, 0, 0.5]], "relaxed_in": "r²SCAN", "starting_structure": "a calculated one from the Alexandria database"}, "values": {"magnetic_order": "antiferromagnetic", "kind_of_order_is_decided_in_this_method": true, "net_moment_μB_per_formula_unit": 0.0, "site_moments_μB": {"V": [0.5, -0.5]}, "list_of_orders": [{"order": "the ground state's order (spins opposed in 1/3 of the V–V pairs at 2.71 Å and 1/3 at 5.03 Å)", "energy_meV_per_magnetic_atom": -7.0}, {"order": "no moments", "energy_meV_per_magnetic_atom": 0}]}, "ground_state": {"method": "r²SCAN", "program": "dft", "energy_above_hull_meV_per_atom": 38}, "notes_on_the_results": {"notes": ["By their coarse meshes of k-points, the list's energies can be several meV off.", "The crystal lies 38 meV per atom above another structure of this formula, one from the Materials Project in space group P6_3/mmc.", "Spins are opposed in 1/3 of the V–V pairs at 2.72 Å and in 2/3 at 3.02 Å. The spins form alternating (012) layers, 2.5 Å apart. DFT often gives a metal weak moments that the real one lacks, so this one's may not be real.", "This is the lowest state found from ten collinear starts. The list's distances and energies, per V, are from rougher runs with fewer k-points, on the structure relaxed from parallel spins. With the two compared states relaxed and with the full k-points, this state lies 7.7 meV per V below the state without moments.", "In its magnetic order, a distortion strains the crystal by up to 0.5% and shifts atoms by up to 0.01 Å, which is averaged out in the structure that is given."]}}